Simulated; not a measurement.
{"formula": "GaMo4Se8", "space_group": "R3m", "property": "band gap", "method": {"name": "HSE06, without phonons or spin–orbit coupling", "program": "dft", "known_error": "We have no test on such magnets, and in our tests on 44 magnetic insulators of 3d metals HSE06 missed the measured gap by 0.7 eV on average."}, "notes": ["The least direct gap is taken within one spin.", "An atomic sphere holds only a third to three quarters of a 4d or 5d ion's spin.", "Coordinates of k are in the reciprocal axes of the conventional cell.", "The remaining notes are on the crystal's structure and ground state.", "r²SCAN can choose the wrong magnetic order, or give one to a crystal that really has none."], "caution": "Some of these results are doubtful; see the notes after them.", "structure": {"cell": {"a": 7.292, "c": 17.546}, "sites": [["Ga", "3a", 0, 0, 0], ["Mo", "3a", 0, 0, 0.4061], ["Mo", "9b", 0.1986, 0.8014, 0.2003], ["Se", "3a", 0, 0, 0.1377], ["Se", "3a", 0, 0, 0.6344], ["Se", "9b", 0.182, 0.818, 0.4577], ["Se", "9b", 0.1818, 0.8182, 0.957]], "relaxed_in": "r²SCAN", "starting_structure": "a measured one from the Crystallography Open Database"}, "values": {"band_gap_eV": 1.04, "gap_type": "indirect", "valence_top_at": "zone-boundary point k = (0, 0.5, 1)", "conduction_bottom_at": "Γ", "least_direct_gap_eV": 1.14, "least_direct_gap_at": "zone-boundary point k = (0, 0.5, 1)", "sizes_of_the_largest_moments_within_atomic_spheres_μB": {"Mo": 0.21}}, "ground_state": {"method": "r²SCAN", "program": "dft", "energy_above_hull_meV_per_atom": 13, "band_gap_eV": 0.41, "magnetic_order": "ferromagnetic", "kind_of_order_is_decided_in_this_method": false}, "notes_on_the_results": {"notes": ["Both edges belong to the minority spin.", "HSE06 can hold up moments and open a false gap in a compound of a 4d or 5d metal that is really a metal, as many ruthenates and molybdates are.", "The remaining notes are on the crystal's structure and ground state.", "The magnetic order is undecided, since the lowest states are too close to rank with confidence.", "The gap depends on the order: in r²SCAN and on the same k-points, another state, with opposed spins and no net moment, has a gap that is 0.09 eV wider."]}, "run_times": {"this_property": ["HSE06 single point with band energies (13 atoms, 3×3×3 k-mesh, bands at 6 k-points, spin-polarised): 94 s on 16 vCPUs (AMD EPYC)."]}}